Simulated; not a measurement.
{"formula": "Fe2Rh5Sn", "space_group": "Pbam", "property": "relaxed structure and formation energy", "method": {"name": "r²SCAN", "program": "dft", "known_error": "On magnetic metals in our tests, it missed measured formation enthalpies by 0.08 eV per atom and volumes by 2% on average. Its competing phases and elements may have used any of our builds. Put on one zero, their energies agreed within 0.13 meV per atom in nine of ten, but about one magnetic run in fifty ended in another state."}, "notes": ["A learned potential took the relaxation's first steps, and DFT finished it. No distortion of lower symmetry was looked for, except any that an order of spins or orbitals brings, so the crystal may be unstable against one.", "The values with spin–orbit coupling rest on a further run, with no atom moved and the spins started along c. All the others leave it out.", "The hull is built from a list of measured and predicted phases of these elements, in the same method. Most of those were relaxed by a learned potential and then loosely by DFT, which in a few left the potential's cell as it was.", "In our tests the cohesive energies of 22 transition metals missed by 0.4 eV per atom on average, and a compound carries its elements' errors in proportion.", "The states at the Fermi level are averaged over about 0.1 eV.", "A label such as Rh1 counts that element's sites, in the structure's order.", "Our list of phases has no other structure of this formula, so none was compared.", "r²SCAN puts the magnetic metals Cr, Fe and Co too low in energy beside many of their compounds, so one that has been made can seem unstable, most of all where that element is among its competing phases. In our tests, the formation energies of CoSb, Co₂P, Zr₂Co, HfCo₂, FeGe, FeSi and Cr₃Si lay about 0.1 to 0.2 eV per atom above measured ones, but those of Pt's alloys with Cr or Fe (CrPt₃, FePt, FePt₃ and Fe₃Pt) lay about as far below. r²SCAN puts grey tin, the reference for Sn, about 0.1 eV per atom too far below white tin, the metal (against the real difference in Mehl et al., arXiv:2010.07168). So a metal's formation energy can be about 0.1 eV too high for each Sn atom, as our fit to measured intermetallics also finds, with a wide scatter. That changes its energy above the hull only where elemental Sn is a competing phase.", "r²SCAN can give a metal moments that are too large, or that the real one lacks, and can choose the wrong order."], "structure": {"cell": {"a": 5.368, "b": 10.613, "c": 4.027}, "sites": [["Fe", "4g", 0.1869, 0.1398, 0], ["Rh", "2b", 0, 0, 0.5], ["Rh", "4g", 0.2093, 0.3822, 0], ["Rh", "4h", 0.0622, 0.7504, 0.5], ["Sn", "2d", 0, 0.5, 0.5]], "relaxed_in": "r²SCAN", "before_relaxation": {"source": "a calculated one from the Alexandria database", "space_group": "Pbam", "cell": {"a": 5.421, "b": 10.813, "c": 3.994}, "sites": [["Fe", "4g", 0.2004, 0.1379, 0], ["Rh", "2b", 0, 0, 0.5], ["Rh", "4g", 0.2221, 0.3776, 0], ["Rh", "4h", 0.0389, 0.7519, 0.5], ["Sn", "2d", 0, 0.5, 0.5]]}}, "values": {"formation_energy_eV_per_atom": -0.213, "energy_above_hull_meV_per_atom": 49, "cohesive_energy_eV_per_atom": 5.19, "band_gap_eV": 0.0, "states_at_fermi_level_per_eV_per_atom": 0.45, "unenhanced_sommerfeld_coefficient_mJ_per_K2_per_mol_of_atoms": 1.05, "density_g_per_cm3": 10.78, "volume_Å3_per_atom": 14.34, "magnetic_order": "ferromagnetic", "kind_of_order_is_decided_in_this_method": true, "net_moment_μB_per_formula_unit": 9.48, "formation_energy_with_spin_orbit_eV_per_atom": -0.21, "band_gap_with_spin_orbit_eV": 0.0, "states_at_fermi_level_with_spin_orbit_per_eV_per_atom": 0.46, "dimensions_of_bonding": 3, "is_polar": false, "nearest_neighbours_Å": {"Fe–Rh": 2.57, "Rh–Sn": 2.62, "Rh–Rh": 2.67}, "neighbours": {"Fe": "10 Rh at 2.57 to 2.81 Å and 2 Sn at 3.01 Å [cuboctahedron]", "Rh1": "6 Rh (2 at 2.67 and 4 at 2.84 Å), 2 Sn at 2.68 Å and 4 Fe at 2.69 Å [cuboctahedron]", "Rh2": "4 Fe (2 at 2.57, 1 at 2.79 and 1 at 2.81 Å), 2 Sn at 2.62 Å and 6 Rh (2 at 2.74, 2 at 2.84 and 2 at 2.86 Å) [cuboctahedron]", "Rh3": "7 Rh at 2.67 to 2.86 Å, 1 Sn at 2.68 Å and 4 Fe (2 at 2.68 and 2 at 2.69 Å) [cuboctahedron]", "Sn": "8 Rh (4 at 2.62 and 4 at 2.68 Å) and 4 Fe at 3.01 Å [cuboctahedron]"}, "shortest_distances_of_other_pairs_Å": {"Fe–Fe": 3.56}, "lowest_mixture_of_other_formulas": [{"formula": "FeRh", "space_group": "Pm-3m", "share_of_atoms": 0.5, "formation_energy_eV_per_atom": -0.235, "structure_is_from": "the Materials Project"}, {"formula": "Rh3Sn", "space_group": "I4/mmm", "share_of_atoms": 0.5, "formation_energy_eV_per_atom": -0.289, "structure_is_from": "our own calculations"}], "energy_above_that_mixture_meV_per_atom": 49}, "notes_on_the_results": {"notes": ["The formation energy is relative to ferromagnetic bcc Fe, fcc Rh and grey Sn."]}, "run_times": {"relaxation_and_ground_state": ["The learned potential PET-OMat, first guess at the structure, which DFT may not use (16 atoms): 10 s on 4 vCPUs (AMD EPYC).", "r²SCAN single point, 2 runs (16 atoms): 33 s (192 k-points, light settings) and 47 s (48 k-points, spin-polarised) on 4 vCPUs (Intel Xeon).", "r²SCAN single point, 18 runs (spin-polarised): from 15 s (16 atoms, 192 k-points, light settings) to 4.6 min (64 atoms, 135 k-points) on 16 vCPUs (Intel Xeon), summing to 19 min.", "r²SCAN relaxation, 4 runs (spin-polarised, 6 steps): from 61 s (16 atoms, 180 k-points) to 3.4 min (64 atoms, 48 k-points) on 16 vCPUs (Intel Xeon), summing to 8.1 min.", "r²SCAN single point with band energies (16 atoms, 378 k-points, bands at 183 k-points, spin-polarised): 2.1 min on 16 vCPUs (Intel Xeon).", "r²SCAN single point with density of states (16 atoms, 108 k-points, 864-point k-mesh for the density of states, spin-polarised): 26 s on 16 vCPUs (AMD EPYC).", "r²SCAN+SOC single point with density of states (16 atoms, 108 k-points, 864-point k-mesh for the density of states): 2.1 min on 16 vCPUs (Intel Xeon).", "Together these used 8.7 vCPU-hours."]}}